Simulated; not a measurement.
{"formula": "Rb2PbU3S8", "space_group": "R3m", "property": "magnetic ordering temperature, exchange couplings and magnons", "method": {"name": "r²SCAN+rVV10 fit to collinear orders' energies, with a classical Monte Carlo", "program": "The DFT code and UppASD 6.0.2", "known_error": "Our tests had too few crystals with such spins to give its error."}, "notes": ["These values belong to the calculated collinear order, which may well not be the real one, and another order would have others.", "The couplings are from the energies of collinear orders, with the relaxed crystal held. 12 runs were made, in cells of up to 28 atoms. The k-meshes have 24 to 50 points.", "The Curie–Weiss temperature is much rougher than an ordering temperature, and can have the wrong sign where couplings compete.", "With the same couplings, quantum spins S would have mean-field and Curie–Weiss temperatures (S + 1)/S times as large as these classical ones.", "The remaining notes are on the crystal's structure and ground state.", "A partly filled 5f shell has several states in r²SCAN, and a calculation can end in one that is up to 0.1 eV per atom above the lowest, with another gap and another ranking of the magnetic orders.", "The ground state's moments on uranium are the spins alone, without the orbital moments that spin–orbit coupling brings. The real moments on uranium, and their order, may be quite different, or they may vanish.", "r²SCAN puts the filled 5f levels of uranium too high and the empty ones too low, so the real gap may be much wider than r²SCAN's.", "The ground state's two gaps alone don't show whether spin–orbit coupling has inverted the bands.", "r²SCAN+rVV10 can choose the wrong magnetic order, or give one to a crystal that really has none."], "caution": "Some of these results are doubtful; see the notes after them.", "values": {"curie_temperature_K": null}, "structure": {"cell": {"a": 8.153, "c": 23.546}, "sites": [["Rb", "3a", 0, 0, 0], ["Rb", "3a", 0, 0, 0.3614], ["Pb", "3a", 0, 0, 0.6098], ["U", "9b", 0.1686, 0.8314, 0.831], ["S", "3a", 0, 0, 0.2255], ["S", "3a", 0, 0, 0.7726], ["S", "9b", 0.152, 0.848, 0.1056], ["S", "9b", 0.1743, 0.8257, 0.5615]], "relaxed_in": "r²SCAN+rVV10", "starting_structure": "a calculated one from the Alexandria database"}, "ground_state": {"method": "r²SCAN+rVV10", "program": "dft", "energy_above_hull_meV_per_atom": 90, "magnetic_order": "ferromagnetic", "kind_of_order_is_decided_in_this_method": false}, "notes_on_the_results": {"notes": ["Because of the f moments of U, none of the figures below is given as a value.", "They are fitted to E = −Σ J e·e over pairs of unit vectors, so a positive J favours parallel spins. There are 6 couplings, out to 8.2 Å, which take in those of longer bonds. Of the couplings, 4 are too small to tell from none, and taken as none. The fit misses the energies by 0.85 meV per spin, where those energies span 59 meV per spin. So large a misfit could hide weak couplings that matter, so the results are rough. The spins are U 2.0 μB, by the orders' net moments. Spin–orbit coupling is left out, and the functional describes the f moments of U badly, so what follows may be far from the truth.", "The chief couplings in meV, each with the first atom's number of such neighbours: U–U +23.2 (2 at 4.03 Å), +19.6 (2 at 4.12 Å).", "All of one atom's couplings add up to: U +85.5 meV.", "In the model this order is stable against every small turn, so no spiral, canting or other order lies lower.", "In a classical Monte Carlo (UppASD) it orders at 128 K, against 331 K in mean field. In one direction its order has next to no stiffness, since its layers or chains are hardly coupled or since couplings cancel, and a lone layer or chain of such spins never quite orders. So the Monte Carlo's figure is only an estimate: the temperature at which the order spreads across the finite sample that was simulated, or across one of its layers. Whether and where the real crystal orders would depend on its anisotropy and on quantum fluctuations, which are left out. The Curie–Weiss temperature is +331 K for these classical spins.", "Magnons, by UppASD's linear spin-wave theory without anisotropy: their band is 128 meV wide, and some spins twist almost freely, at least in one direction, so no stiffness is given for the long waves.", "The remaining notes are on the crystal's structure and ground state.", "The magnetic order is undecided, since the lowest states are too close to rank with confidence."]}, "run_times": {"this_property": ["r²SCAN+rVV10 single point, 11 runs (spin-polarised): from 24 s (28 atoms, 25 k-points) to 3.5 min (28 atoms, 24 k-points) on 16 vCPUs (Intel Xeon), summing to 15 min.", "r²SCAN+rVV10 single point (14 atoms, 50 k-points, spin-polarised): 63 s on 4 vCPUs (Intel Xeon).", "UppASD, classical Heisenberg Monte Carlo temperature scan with the model's ground state and spin waves (3 spins and 6 couplings per cell, supercells of some thousands of spins): 29 s on 16 vCPUs (AMD EPYC).", "Together these used 4.2 vCPU-hours."]}}